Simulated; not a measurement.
{"formula": "MgAl2O4", "space_group": "P3m1", "property": "Pockels effect", "method": {"name": "r²SCAN perturbation theory for χ⁽²⁾, the Raman tensors, the Born charges and the vibrations at Γ, in a clamped cell at 0 K and at low optical frequency", "program": "The DFT code for the response and the vibrations for the crystal's structure, with our own scripts for combining those by Veithen, Gonze and Ghosez's formula", "known_error": "In our tests on ten bulk crystals with gaps over 1.5 eV in r²SCAN, a main entry was typically 16% from the measured one and 0.6 to 1.3 times it, but three or four times off against films of AlN and GaN, and other entries were rougher."}, "notes": ["r is in Voigt's notation, with x along a and z along c. Symmetry gives the entries that aren't listed, and all change sign in the inverted crystal.", "Each largest value is over all polarisations of the light and directions of the field. The field's sense, which isn't given, is the one that makes r positive, and its parts' signs follow that.", "A field E changes the refractive index n by −n³rE/2.", "The remaining notes are on the crystal's structure and ground state.", "The gap in r²SCAN is typically 20 to 30% too narrow, by our tests."], "values": {"largest_r_pm_per_V": 0.14, "largest_n3r_pm_per_V": 0.7, "largest_n3r_over_the_permittivity_along_the_field_pm_per_V": 0.08, "of_the_largest_r": {"light_polarised": "at θ = 60° from z and φ = −30° from x", "field": "at θ = 88° from z and φ = 150° from x", "electrons_part_pm_per_V": 0.06, "ions_part_pm_per_V": 0.07, "clamped_permittivity_along_the_field": 8.28, "vibrations_that_give_most": [{"frequency_cm-1": 409, "part_pm_per_V": 0.06, "kinetic_energy": "79% on O and 18% on Al"}, {"frequency_cm-1": 666, "part_pm_per_V": -0.05, "kinetic_energy": "77% on O and 18% on Al"}]}, "r_pm_per_V": {"r33": 0.11, "r22": -0.09, "r51": -0.08, "r13": -0.03}, "electrons_parts_pm_per_V": {"r33": 0.07, "r22": -0.05, "r51": -0.03, "r13": -0.03}, "ions_parts_pm_per_V": {"r33": 0.04, "r22": -0.04, "r51": -0.05, "r13": 0.0}, "refractive_indices_for_light_polarised": {"across c": 1.716, "along c": 1.714}}, "measured": ["Measured on MgAl2O4 (spinel, Fd-3m): refractive index 1.719 (ceramic, at 546 nm).", "Measured on MgAl2O4 (spinel, Fd-3m): refractive index 1.72 (visible light).", "Measured on MgAl2O4 (spinel, Fd-3m): refractive index 1.719 (at 589 nm, natural mineral).", "Measured on MgAl2O4 (Fd-3m): refractive index 1.72 (mean index).", "Measured on MgAl2O4 (spinel, Fd-3m): refractive index 1.715 (typical value, natural gem)."], "structure": {"cell": {"a": 5.713, "c": 14.005}, "sites": [["Mg", "1a", 0, 0, 0], ["Mg", "1a", 0, 0, 0.2491], ["Mg", "1a", 0, 0, 0.6223], ["Mg", "1b", "1/3", "2/3", 0.3379], ["Mg", "1b", "1/3", "2/3", 0.58], ["Mg", "1c", "2/3", "1/3", 0.9178], ["Al", "1b", "1/3", "2/3", 0.9611], ["Al", "1c", "2/3", "1/3", 0.2931], ["Al", "1c", "2/3", "1/3", 0.6696], ["Al", "3d", 0.1689, 0.8311, 0.7933], ["Al", "3d", 0.5002, 0.4998, 0.1267], ["Al", "3d", 0.8361, 0.1639, 0.458], ["O", "1a", 0, 0, 0.3857], ["O", "1a", 0, 0, 0.8584], ["O", "1b", "1/3", "2/3", 0.1967], ["O", "1b", "1/3", "2/3", 0.7219], ["O", "1c", "2/3", "1/3", 0.0558], ["O", "1c", "2/3", "1/3", 0.5405], ["O", "3d", 0.1539, 0.8461, 0.5301], ["O", "3d", 0.1845, 0.8155, 0.0472], ["O", "3d", 0.481, 0.519, 0.8726], ["O", "3d", 0.5206, 0.4794, 0.3808], ["O", "3d", 0.815, 0.185, 0.2042], ["O", "3d", 0.8369, 0.1631, 0.7171]], "relaxed_in": "r²SCAN", "starting_structure": "a calculated one from the Materials Project"}, "ground_state": {"method": "r²SCAN", "program": "dft", "energy_above_hull_meV_per_atom": 9, "magnetic_order": "none"}, "notes_on_the_results": {"notes": ["The electrons' response keeps r²SCAN's own gap, which is about 5.7 eV on its k-mesh, though a mesh can miss the band edges. The cell is clamped, as above its acoustic resonances, so the part that a piezoelectric strain adds is left out.", "The product n³r is largest for about the same light and field as r.", "The ratio of n³r to the clamped permittivity along the field is largest for about the same light and field as r.", "The structure was relaxed with older ones.", "The remaining notes are on the crystal's structure and ground state.", "The crystal lies 9 meV per atom above another structure of this formula, a measured one (COD 9005807) in space group Fd-3m."]}, "run_times": {"this_property": ["r²SCAN DFPT Γ-point phonons, permittivity and Born charges with their ground state (42 atoms, 36 k-points, further k-points of its own for the field's response): 6.3 min on 16 vCPUs (Intel Xeon).", "r²SCAN DFPT Raman tensors and χ⁽²⁾ with their ground state (42 atoms, 18 k-points, further k-points of its own for the field's response): 4.5 min on 16 vCPUs (Intel Xeon).", "Together these used 2.9 vCPU-hours."]}}